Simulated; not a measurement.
{"formula": "Na2Co2F7", "space_group": "C2/m", "property": "effective masses", "method": {"name": "r²SCAN+U without spin–orbit coupling or phonons, as the bare bands' conductivity masses, averaged over each edge's carriers at 300 K", "program": "The DFT code and BoltzTraP2 26.3.1"}, "notes": ["A carrier's mass is the harmonic mean over directions.", "The distance to the next band is the least at one k-point, among the states within 0.1 eV of the edge.", "A density-of-states mass is that of one band with both spins which would hold as many carriers.", "The moments are held in their order, which a real crystal may have lost at 300 K. Another order, even of nearly the same energy, can halve or double a heavy mass.", "Values are capped at 50 mₑ. A heavier mass is only rough, and the interpolation's noise can make it far too light.", "These masses can depend strongly on the U, and with the same U two codes differed by a quarter in one of our tests. Real carriers in such a crystal may hop as small polarons, which are left out.", "Coordinates of k are in the reciprocal axes of the conventional cell.", "The remaining notes are on the crystal's structure and ground state.", "In our tests on five chlorides and bromides, the gap in r²SCAN with a U was up to 1.5 eV too narrow. We have tested no fluoride, whose gap may be several eV too narrow.", "r²SCAN+U can choose the wrong magnetic order, or give one to a crystal that really has none.", "With a U, an order of the d orbitals can distort a crystal far more than it really does."], "caution": "Some of these results are doubtful; see the notes after them.", "structure": {"cell": {"a": 12.65, "b": 7.22, "c": 7.414, "beta": 125.85}, "sites": [["Na", "2a", 0, 0, 0], ["Na", "2d", 0, 0.5, 0.5], ["Na", "4e", 0.25, 0.25, 0], ["Co", "2b", 0, 0.5, 0], ["Co", "2c", 0, 0, 0.5], ["Co", "4f", 0.25, 0.25, 0.5], ["F", "4i", 0.0892, 0, 0.8179], ["F", "4i", 0.2447, 0, 0.3866], ["F", "4i", 0.4092, 0, 0.1401], ["F", "8j", 0.1159, 0.3017, 0.174], ["F", "8j", 0.1168, 0.1996, 0.5592]], "relaxed_in": "r²SCAN+U (U = 2.3 eV on Co)", "starting_structure": "a guess, made by putting other elements into another crystal's structure, and relaxing or resizing it with learned potentials"}, "values": {"electron_mass_mₑ": 12, "electron_masses_by_direction_mₑ": {"along a": 5.4, "along b": 16, "normal to the ab plane": "over 50"}, "electron_density_of_states_mass_mₑ": 8.3, "effective_density_of_conduction_states_at_300_K_per_cm3": 6e+20, "conduction_bottom_at": "zone-boundary point k = (1, 0, 0)", "distance_to_the_next_conduction_band_of_its_spin_eV": 0.03, "distance_to_the_conduction_bottom_of_the_other_spin_eV": 3.21, "hole_mass_mₑ": "over 50", "hole_masses_by_direction_mₑ": {"along b": 34, "at 4° from [10−1]": "over 50", "at 24° from the normal to the ab plane": "over 50"}, "hole_density_of_states_mass_mₑ": 18, "effective_density_of_valence_states_at_300_K_per_cm3": 2e+21, "valence_top_at": "zone-boundary point k = (1, 0, 0)", "distance_to_the_next_valence_band_of_its_spin_eV": 0.0, "distance_to_the_valence_top_of_the_other_spin_eV": 0.26}, "ground_state": {"method": "r²SCAN+U", "program": "dft", "energy_above_hull_meV_per_atom": 9, "magnetic_order": "ferrimagnetic"}, "notes_on_the_results": {"notes": ["Electrons, whose edge lies at the zone-boundary point k = (1, 0, 0): 5.37 mₑ along a, 15.8 along b and 150 normal to the ab plane, with a harmonic mean of 11.7. Their density-of-states mass, that of one band with both spins which would hold as many carriers as all their valleys do, is 8.29 mₑ. At the edge's own wavevector, the next band of its spin lies 0.13 eV higher. Among the states within 0.1 eV of the edge, that vertical distance falls to about 0.03 eV. The other spin's edge lies about 3.21 eV higher.", "Holes, whose edge lies at the zone-boundary point k = (1, 0, 0): 33.7 mₑ along b, 86 at 4° from [10−1] and 220 at 24° from the normal to the ab plane, with a harmonic mean of 66. Their density-of-states mass, that of one band with both spins which would hold as many carriers as all their valleys do, is 18.4 mₑ. At the edge's own wavevector, the next band of its spin lies 0.08 eV lower. Among the states within 0.1 eV of the edge, that vertical distance falls to zero. The other spin's edge lies about 0.26 eV lower.", "The gap of these bands, 0.64 eV, is well under HSE06's, 1.55, but HSE06 can overstate the gaps of such compounds, so either may be the nearer.", "The remaining notes are on the crystal's structure and ground state.", "The crystal's relaxation began in space group Imma with 22 atoms in the primitive cell, and didn't keep that symmetry."], "on_the_method": {"known_error": "We have no test on magnets or on bands as narrow as its electrons' and holes', whose masses depend strongly on the functional and the U, and whose real carriers often hop as small polarons."}}, "run_times": {"this_property": ["r²SCAN+U single point with band energies, 5 runs (22 atoms, 5×5×5 k-mesh, spin-polarised): from 30 s (bands at 57 k-points) to 1.7 min (bands at 320 k-points) on 16 vCPUs, summing to 5.4 min.", "BoltzTraP2, band interpolation and Boltzmann transport (22 atoms, 9 bands, 320 irreducible k-points): 6 s on 4 vCPUs (Intel Xeon).", "Together these used 87 vCPU-minutes."]}}